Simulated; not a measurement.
{"formula": "TbCo2Ge2", "space_group": "I4/mmm", "property": "orbital make-up of the electronic states", "method": {"name": "r²SCAN, with Löwdin's projections of the states", "program": "our DFT code", "known_error": "In our tests on 61 crystals, our DFT code and VASP agreed within 0.05 eV on a centre and 1 point on a share nine times in ten, but another choice of orbitals often changes a share by 10 to 60% of itself, and typically moves a centre by 0.1 eV, or by 0.3 for an early metal's d and 0.7 for a metal's p."}, "notes": ["Our DFT code projects the states on free atoms' orbitals, made orthogonal by Löwdin's method, and our own script averages over energy, so counts and shares are approximate.", "A shell's centre is the mean energy of the middle 80% of its filled states, over all its element's atoms, and its marks are the means around their 10% and 90% points. Its count includes its share of the bonds, so a formally empty shell has one too.", "Energies are from the Fermi level, and states are counted down to −12 eV, or −17 for Tb 5d, Ge 4s and Ge 4p. A shell may have gaps between its marks, so its centre is a mean and needn't be a level. Weight in a distant band can pull a mark far out, and the centre too.", "Densities of states are of both spins, and are converged to about 5%, except beside narrow peaks and in dips. Those at the Fermi level are averaged over about 0.1 eV, so beside a steep edge they take in its tail.", "The rest of the states lies in shells that aren't named, such as most elements' outer s, or in no orbital, as between the atoms. Most metals' empty p shells aren't projected on, so their neighbours' counts and shares take in part of that weight.", "The d shell of Tb is wide enough to take in part of the neighbours' states, so its weight in the filled states and at the Fermi level can be too high.", "The remaining notes are on the crystal's structure and ground state.", "Tb is calculated as trivalent, with its 4f electrons held in the core, so their moment and levels are left out. Its PAW file is pslibrary's, regenerated with an added f projector that was set by agreement with VASP.", "r²SCAN can give a metal moments that are too large, or that the real one lacks, and can choose the wrong order."], "caution": "The crystal's structure or ground state is in some doubt; see the notes after the results.", "values": {"filled_shells": {"Tb 5d": {"electrons_per_atom": 2.2, "centre_eV": -2.83, "lower_mark_eV": -8.5, "upper_mark_eV": -0.4}, "Co 3d": {"electrons_per_atom": 7.9, "centre_eV": -1.92, "lower_mark_eV": -3.7, "upper_mark_eV": -0.7}, "Ge 4s": {"electrons_per_atom": 1.4, "centre_eV": -9.42, "lower_mark_eV": -11.0, "upper_mark_eV": -5.4}, "Ge 4p": {"electrons_per_atom": 3.1, "centre_eV": -3.58, "lower_mark_eV": -6.2, "upper_mark_eV": -1.4}}, "states_at_the_fermi_level_per_eV_per_atom": 0.49, "mean_states_per_eV_per_atom_in_ranges_from_the_fermi_level": {"−1.5 to 0 eV": 1.13, "−0.3 to 0 eV": 0.56, "0 to 0.3 eV": 0.47, "0 to 1.5 eV": 0.53}, "shares_at_the_fermi_level_percent": {"Co 3d": 56, "Tb 5d": 20, "Ge 4p": 16, "Ge 4s": 2, "the rest": 6}, "states_at_the_fermi_level_per_eV_per_atom_of_its_element": {"Tb 5d": 0.49, "Co 3d": 0.69, "Ge 4s": 0.026, "Ge 4p": 0.2}}, "structure": {"cell": {"a": 4.008, "c": 9.843}, "sites": [["Tb", "2a", 0, 0, 0], ["Co", "4d", 0, 0.5, 0.25], ["Ge", "4e", 0, 0, 0.3693]], "relaxed_in": "r²SCAN", "starting_structure": "a measured one from the Crystallography Open Database"}, "ground_state": {"method": "r²SCAN", "program": "our DFT code", "energy_above_hull_meV_per_atom": 0, "magnetic_order_without_4f_moments": "antiferromagnetic"}, "notes_on_the_results": {"notes": ["Within 1.5 eV of the Fermi level the density of states, per eV and atom and averaged over about 0.1 eV, is highest (1.81) at −1.30 eV. It stays above half of that from −1.88 to −0.73 eV, which reaches beyond those 1.5 eV. Within 1.5 eV of the Fermi level it is lowest (0.36) at the upper end of that range.", "The remaining notes are on the crystal's structure and ground state.", "In its magnetic order, a distortion strains the crystal by up to 1.1%, which is averaged out in the structure that is given."]}, "run_times": {"this_property": ["Our DFT code, r²SCAN single point with density of states (10 atoms, 294 k-points, 2,352-point k-mesh for the density of states, spin-polarised): 74 s on 16 vCPUs (AMD EPYC)."]}}